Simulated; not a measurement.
{"formula": "Pd7Au3In", "space_group": "P1", "property": "electric field gradients and quadrupole couplings", "method": {"name": "r²SCAN", "program": "our DFT code", "known_error": "In our tests on 74 crystals, 83 quadrupole couplings of various elements lay typically 10% from the measured ones, and within 25% four times in five, though small ones can be far off."}, "notes": ["The gradients are for atoms at rest. Vzz is the tensor's principal value of largest size. A coupling is the size of eQVzz/h, for the isotope's tabulated quadrupole moment Q (Stone, IAEA, INDC(NDS)-0833, 2021). A site's number counts its element's sites in the structure's order. The gradients are calculated with harder PAW data than usual, which can change the gradients at elements other than Au by about a tenth.", "Spin–orbit coupling is left out, which can move the gradients at and beside Au and In. In our tests it moved some heavy elements' by next to nothing, and Bi's in Bi₂Se₃ by over half."], "caution": "Some of these results are doubtful; see the notes after them.", "values": {"sites": {"Pd1": {"Vzz_1e21_V_per_m2": 2.67, "asymmetry": 0.43, "isotope": "105Pd", "quadrupole_coupling_size_MHz": 42.5, "highest_NQR_line_MHz": 12.3}, "Pd2": {"Vzz_1e21_V_per_m2": 2.14, "asymmetry": 0.62, "isotope": "105Pd", "quadrupole_coupling_size_MHz": 34.1, "highest_NQR_line_MHz": 9.61}, "Pd3": {"Vzz_1e21_V_per_m2": 2.28, "asymmetry": 0.24, "isotope": "105Pd", "quadrupole_coupling_size_MHz": 36.4, "highest_NQR_line_MHz": 10.8}, "Pd4": {"Vzz_1e21_V_per_m2": 2.0, "asymmetry": 0.71, "isotope": "105Pd", "quadrupole_coupling_size_MHz": 32.0, "highest_NQR_line_MHz": 8.87}, "Pd5": {"Vzz_1e21_V_per_m2": 2.35, "asymmetry": 0.32, "isotope": "105Pd", "quadrupole_coupling_size_MHz": 37.5, "highest_NQR_line_MHz": 11.0}, "Pd6": {"Vzz_1e21_V_per_m2": 2.11, "asymmetry": 0.54, "isotope": "105Pd", "quadrupole_coupling_size_MHz": 33.7, "highest_NQR_line_MHz": 9.62}, "Pd7": {"Vzz_1e21_V_per_m2": 2.69, "asymmetry": 0.82, "isotope": "105Pd", "quadrupole_coupling_size_MHz": 43.0, "highest_NQR_line_MHz": 11.7}, "In": {"Vzz_1e21_V_per_m2": -2.87, "asymmetry": 0.54, "isotope": "115In", "quadrupole_coupling_size_MHz": 53.5, "highest_NQR_line_MHz": 8.7}}}, "structure": {"cell": {"a": 4.885, "b": 4.918, "c": 7.465, "alpha": 89.98, "beta": 95.97, "gamma": 99.77}, "sites": [["Pd", "1a", 0, 0, 0], ["Pd", "1a", 0.0852, 0.1823, 0.3657], ["Pd", "1a", 0.268, 0.5444, 0.0923], ["Pd", "1a", 0.3572, 0.727, 0.4587], ["Pd", "1a", 0.6264, 0.2733, 0.5472], ["Pd", "1a", 0.7231, 0.4553, 0.9109], ["Pd", "1a", 0.9045, 0.818, 0.6371], ["Au", "1a", 0.4589, 0.9095, 0.8199], ["Au", "1a", 0.539, 0.0916, 0.1856], ["Au", "1a", 0.817, 0.6374, 0.2761], ["In", "1a", 0.167, 0.3622, 0.7261]], "relaxed_in": "r²SCAN", "starting_structure": "a calculated one from the Alexandria database"}, "ground_state": {"method": "r²SCAN", "program": "our DFT code", "energy_above_hull_meV_per_atom": 6, "magnetic_order": "none"}, "notes_on_the_results": {"notes": ["At Au2, a coarser mesh of k-points changes the gradient by 18%.", "At Au3, a coarser mesh of k-points changes the gradient by 22%.", "By Löwdin's projections, Au1's d orbitals hold 9.70 electrons, and dxy + dx²−y² − (dxz + dyz)/2 − dz² is +0.02, with z along the axis of Vzz; Au2's d orbitals hold 9.73 electrons, and dxy + dx²−y² − (dxz + dyz)/2 − dz² is 0.00, with z along the axis of Vzz; Au3's d orbitals hold 9.72 electrons, and dxy + dx²−y² − (dxz + dyz)/2 − dz² is 0.00, with z along the axis of Vzz. These counts move charge from anions to cations, so they compare only between sites with like neighbours, and to about 0.03 electron. A positive imbalance makes Vzz more positive, but uneven p orbitals, which aren't counted, often outweigh it.", "The gradient at Pd1, Pd2, Pd3, Pd4, Pd5, Pd6 and Pd7 is what is left of large parts that cancel. In our repeats of gradients over 0.3 × 10²¹ V/m² that passed our other checks, our DFT code's and VASP's sizes differed by over a quarter at 3 of 36 sites of Pd and 12 of 55 of Pt.", "At Pd1, Pd2, Pd3, Pd4, Pd5, Pd6, Pd7 and In, a coarser mesh of k-points may change the gradient by up to a quarter, or by 0.04 × 10²¹ V/m² where it is small.", "Where the asymmetry is near 1, Vzz's sign and axis say little."]}, "run_times": {"this_property": ["Our DFT code, r²SCAN single point with electric field gradients, 2 runs (11 atoms, 800 eV cutoff): 1.7 min (540 k-points) and 4.1 min (1,080 k-points) on 16 vCPUs (AMD EPYC).", "Our DFT code, r²SCAN single point (11 atoms, 540 k-points): 72 s on 16 vCPUs (AMD EPYC).", "Together these used 1.9 vCPU-hours."]}}